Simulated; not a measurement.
{"formula": "Pr2O2S", "space_group": "P-3m1", "property": "Seebeck coefficient against doping and temperature", "of": {"carriers": "holes"}, "method": {"name": "Boltzmann equation at a constant relaxation time, on HSE06's bands without spin–orbit coupling, as our own script fitted them to its levels and r²SCAN's", "program": "Our DFT code and BoltzTraP2 26.3.1", "known_error": "In our only tests with gaps over 1 eV in r²SCAN, on three oxides and TiCoSb, whose gaps reach 2.2 eV, it fell short of all 14 measured coefficients, typically by a third. Those tests were with spin–orbit coupling."}, "notes": ["BoltzTraP2 interpolated the bands from 188 k-points that symmetry leaves distinct, and misses further points near the edges by about 1 meV.", "Each mass is that of one parabolic band with as many holes and the same conductivity or Seebeck coefficient.", "The values without an axis are for grains of all orientations side by side.", "While one sign of carrier conducts, the coefficient depends on how the relaxation time changes with energy, and not on its length. The second set of values has scattering in proportion to the density of states, which in doped crystals missed measurements by more, nearly always falling short, and sometimes had the wrong sign.", "The highest power factor is sought among the dopings of 10¹⁷ to 10²¹ per cm³ that give the coefficient the carriers' own sign, and leave the Fermi level within 0.5 eV of the gap.", "Doping only moves the Fermi level in the static crystal's bands, which is crude at 10²¹ per cm³. Phonon drag and polarons are left out, and whether the crystal can be so doped or so heated isn't calculated.", "The remaining notes are on the crystal's structure and ground state.", "Pr is calculated as trivalent, with its 4f electrons held in the core, so their moment and levels are left out. Its PAW file is pslibrary's, regenerated with an added f projector that was set by agreement with VASP.", "Pr's filled 4f level can really lie above the anions' bands, and narrow the gap greatly.", "The gap in r²SCAN is usually too narrow, unless a real 4f level lies inside it."], "caution": "Some of these results are doubtful; see the notes after them.", "structure": {"cell": {"a": 4.014, "c": 6.896}, "sites": [["Pr", "2d", "1/3", "2/3", 0.2803], ["O", "2d", "1/3", "2/3", 0.629], ["S", "1a", 0, 0, 0]], "relaxed_in": "r²SCAN", "starting_structure": "a calculated one from the Materials Project"}, "values": {"net_doping_per_cm3": [1e+18, 1e+19, 1e+20, 1e+21], "seebeck_coefficient_microvolt_per_K": {"300 K": [615, 417, 224, 68], "600 K": [696, 497, 301, 117], "900 K": [739, 541, 344, 154]}, "seebeck_coefficient_with_scattering_by_density_of_states_microvolt_per_K": {"300 K": [568, 371, 182, 49], "600 K": [653, 455, 260, 87], "900 K": [698, 500, 303, 116]}, "seebeck_coefficient_by_axis_microvolt_per_K": {"a": {"300 K": [617, 420, 227, 71], "600 K": [698, 500, 303, 118], "900 K": [740, 542, 344, 153]}, "c": {"300 K": [600, 402, 207, 45], "600 K": [672, 474, 277, 102], "900 K": [730, 532, 336, 162]}}, "conductivity_over_relaxation_time_1e18_per_ohm_m_s": {"300 K": [0.023, 0.23, 2.3, 22], "600 K": [0.022, 0.22, 2.2, 20], "900 K": [0.02, 0.2, 2.0, 18]}, "conductivity_over_relaxation_time_by_axis_1e18_per_ohm_m_s": {"a": {"300 K": [0.03, 0.3, 3.1, 30], "600 K": [0.029, 0.29, 2.9, 28], "900 K": [0.027, 0.27, 2.7, 25]}, "c": {"300 K": [0.0087, 0.087, 0.85, 5.7], "600 K": [0.0069, 0.069, 0.67, 5.1], "900 K": [0.0058, 0.058, 0.57, 4.9]}}, "fermi_level_below_the_valence_band_top_eV": {"300 K": [-0.12, -0.06, 0.01, 0.13], "600 K": [-0.3, -0.18, -0.05, 0.12], "900 K": [-0.49, -0.31, -0.13, 0.09]}, "conductivity_mass_in_electron_masses": {"300 K": [1.2, 1.2, 1.2, 1.3], "600 K": [1.3, 1.3, 1.3, 1.4], "900 K": [1.4, 1.4, 1.4, 1.5]}, "seebeck_mass_in_electron_masses": {"300 K": [2.6, 2.6, 2.5, 2.3], "600 K": [2.4, 2.4, 2.4, 2.2], "900 K": [2.2, 2.2, 2.2, 2.1]}, "highest_power_factor_over_relaxation_time_1e10_W_per_m_K2_s": {"300 K": 14, "600 K": 30, "900 K": 44}, "doping_at_that_power_factor_per_cm3": {"300 K": 3e+20, "600 K": 5e+20, "900 K": 8e+20}, "seebeck_coefficient_at_that_power_factor_microvolt_per_K": {"300 K": 138, "600 K": 163, "900 K": 171}, "gap_of_these_bands_eV": 3.93}, "ground_state": {"method": "r²SCAN", "program": "our DFT code", "energy_above_hull_meV_per_atom": 0, "magnetic_order_without_4f_moments": "none"}, "notes_on_the_results": {"notes": ["The bands are r²SCAN's, corrected by a fit to HSE06's own levels at 60 k-points. Near the edges the fit misses a point that is left out of it by about 2 meV, on average.", "The bands have a gap of 3.93 eV, against a gap of 3.20 eV in r²SCAN. The 4f electrons of Pr are held in the core. That leaves out their moments, which would scatter the carriers, and their levels, which may lie in the gap and trap them.", "Within 0.3 eV of their top, the valence bands have maxima at A (one valley, shared by 2 bands). Valleys with a barrier of under 15 meV between them count as one.", "These bands leave out spin–orbit coupling, which our DFT code can't give with the PAW files that we made to hold 4f in the core. It would change the coefficient wherever it splits or moves a band's edge, and may well split the holes', which several bands share. In VASP's r²SCAN, the bands have a gap of 3.16 eV with it, and a gap of 3.22 eV without."]}, "run_times": {"this_property": ["Our DFT code, r²SCAN single point with band energies, 6 runs (5 atoms, 144 k-points): from 5 s (bands at 4 k-points) to 12 s (bands at 54 k-points) on 4 vCPUs (Intel Xeon), summing to 54 s.", "Gaussian-process model of a hybrid's correction to the bands, 3 runs: 1 s each on 4 vCPUs (AMD EPYC), summing to 3 s.", "Our DFT code, HSE06 single point with band energies, 2 runs (5 atoms, 75 k-points, light settings): 83 s (bands at 28 k-points) and 1.8 min (bands at 20 k-points) on 16 vCPUs (Intel Xeon).", "BoltzTraP2, band interpolation and Boltzmann transport (5 atoms, 4 bands, 188 irreducible k-points): 5 s on 4 vCPUs (AMD EPYC).", "BoltzTraP2, band interpolation and search for valleys (5 atoms, 4 bands, 188 irreducible k-points): 3 s on 4 vCPUs (AMD EPYC).", "Together these used 54 vCPU-minutes."]}}